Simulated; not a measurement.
{"formula": "Ca3Fe3SbSi2O14", "space_group": "P321", "property": "surface energy and band edges", "of": {"face": "(1 0 -1 0)", "termination": "O, with Ca at 0.67 Å beneath it as cut"}, "method": {"name": "r²SCAN+U (U = 2.5 eV on Fe) on a slab, with HSE06 for the band edges that are marked so", "program": "dft", "known_error": "Magnets with a gap are untested, and on ten faces of other crystals ionisation energies were on average 0.8 eV too low in r²SCAN and 0.4 eV off in HSE06, and up to 1.7 and 1.1 too low. No slab in those tests had a U."}, "notes": ["The slab was started in the crystal's magnetic order, and no other was tried at the face.", "The band edges are the crystal's own, and leave out the face's states in the gap.", "The moments are sizes, for each element's outermost atoms, however deep those lie. Each is within a sphere whose radius is about 0.4 of its atom's shortest bond, so a change in that bond at the face changes the value by that alone.", "The cut isn't flat, but goes round some atoms.", "The cut breaks 14.5 Ca–O (2.37 to 2.91 Å) and 4.8 Fe–O (1.90 Å) bonds per nm², for the two new faces together.", "With a U, the d or f electrons at a face may have several states, and no other was sought.", "The slab is bare and stoichiometric. A learned potential (PET-OMat) chose its cut and starting positions, from which r²SCAN+U relaxed it, with its middle held. A reconstruction may have been missed.", "The values leave out spin–orbit coupling.", "The remaining notes are on the crystal's structure and ground state.", "In our tests on oxides, the gap in r²SCAN with a U missed measured ones by 0.5 eV on average, and was about as often too wide as too narrow.", "r²SCAN+U can choose the wrong magnetic order, or give one to a crystal that really has none."], "caution": "Some of these results are doubtful; see the notes after them.", "structure": {"cell": {"a": 8.125, "c": 5.078}, "sites": [["Ca", "3e", 0.4268, 0, 0], ["Fe", "3f", 0.7499, 0, 0.5], ["Sb", "1a", 0, 0, 0], ["Si", "2d", "1/3", "2/3", 0.4467], ["O", "2d", "1/3", "2/3", 0.762], ["O", "6g", 0.0784, 0.2227, 0.7673], ["O", "6g", 0.1548, 0.6766, 0.3099]], "relaxed_in": "r²SCAN+U (U = 2.5 eV on Fe)", "starting_structure": "a calculated one from the Materials Cloud three-dimensional crystals database, as copied in the data set Massive Atomic Diversity", "slab": {"atoms": 69, "thickness_A": 21.1, "surface_cell": {"a": 5.08, "b": 8.13, "gamma": 90.0}}}, "values": {"surface_energy_J_per_m2": 0.98, "ionisation_energy_eV": 7.66, "electron_affinity_eV": 4.64, "ionisation_energy_hse06_eV": 8.47, "electron_affinity_hse06_eV": 4.41, "gap_at_face_eV": 1.99, "filled_surface_states_above_valence_top_eV": 1.03, "tensile_surface_stress_averaged_over_directions_N_per_m": -0.7, "outer_atoms_move_out_from_slab_middle_A": {"O": -0.12}, "moment_within_spheres_of_topmost_atoms_μB": {"Fe": 3.7}, "their_moment_within_spheres_in_the_crystal_μB": {"Fe": 3.84}}, "ground_state": {"method": "r²SCAN+U", "program": "dft", "energy_above_hull_meV_per_atom": 42, "magnetic_order": "ferrimagnetic", "kind_of_order_is_decided_in_this_method": false}, "notes_on_the_results": {"notes": ["Relaxing forms new Fe–O bonds of 2.06 Å in place of severed ones.", "The surface stress isn't converged with thickness: a thinner slab gives -1.2 N/m.", "The remaining notes are on the crystal's structure and ground state.", "The magnetic order is undecided, since most of the net moment is that of Fe spins, alone or in chains or layers, on which the other spins' couplings largely cancel, and no order was obtained that differs only in that these alternate.", "A non-collinear magnetic order, of which none was calculated, is likely to be lower."]}, "run_times": {"this_property": ["The learned potential PET-OMat, first guess at the structure, which DFT may not use (23 atoms): 22 s on 4 vCPUs (Intel Xeon).", "The learned potential PET-OMat, screening and relaxations of candidate slabs, 5 runs: from 2.1 min (at most 96 atoms, 1 face) to 7.8 min (at most 200 atoms, 3 faces) on 16 vCPUs, summing to 22 min.", "r²SCAN+U relaxation in a fixed cell, 7 runs (spin-polarised, cell with vacuum): from 79 s (69 atoms, 8 k-points, 9 steps) to 38 min (138 atoms, 16 k-points, 7 steps) on 16 vCPUs, summing to 2.0 h.", "r²SCAN+U relaxation in a fixed cell (69 atoms, 4 k-points, spin-polarised, cell with vacuum, 7 steps): 9 s on one H100 GPU.", "r²SCAN+U single point, 4 runs (spin-polarised): from 86 s (23 atoms, 108 k-points) to 3.5 min (46 atoms, 12 k-points, cell with vacuum) on 4 vCPUs, summing to 9.0 min.", "r²SCAN+U single point, 20 runs (spin-polarised): from 21 s (23 atoms, 54 k-points) to 50 min (115 atoms, 42 k-points, cell with vacuum) on 16 vCPUs, summing to 3.9 h.", "r²SCAN+U single point, 2 runs (138 atoms, 36 k-points, spin-polarised, cell with vacuum): 39 to 40 min each on 32 vCPUs (Intel Xeon).", "r²SCAN+U single point with band energies, 2 runs (spin-polarised, cell with vacuum): 2.0 min (69 atoms, 12 k-points, bands at 29 k-points) and 36 min (115 atoms, 42 k-points, bands at 17 k-points) on 16 vCPUs.", "r²SCAN+U single point with band energies (23 atoms, 36 k-points, bands at 1 k-point, spin-polarised): 25 s on 4 vCPUs (AMD EPYC).", "r²SCAN+U single point with band energies (138 atoms, 36 k-points, bands at 14 k-points, spin-polarised, cell with vacuum): 25 min on 32 vCPUs (Intel Xeon).", "HSE06 single point with band energies (23 atoms, 36 k-points, bands at 4 k-points, spin-polarised): 2.0 min on 16 vCPUs (AMD EPYC).", "HSE06 single point (46 atoms, 6 k-points, spin-polarised, cell with vacuum): 3.2 min on 16 vCPUs (Intel Xeon).", "Together these used 167 vCPU-hours and 9 s of an H100.", "These runs were for 6 cuts of its faces together."]}}